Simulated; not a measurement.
{"material": "amorphous Ga₀.₇Zr₀.₃O₁.₆₅ on Si", "family": "amorphous insulators on silicon, germanium and other cubic channels", "design": {"channel": "Si", "host": "Ga", "guest": "Zr", "share": 0.3, "nitrogen": 0}, "what": "one periodic stack of amorphous Ga₀.₇Zr₀.₃O₁.₆₅ and Si(001), with two interfaces", "formula": "Ga32Zr14O92Si88", "method": "A stack is periodic, with two abrupt interfaces on Si(001), and has no native oxide, interlayer, hydrogen or fixed charge. The insulator has just enough extra anions to take the electrons of the faces' cut bonds. The insulator was melted and quenched between the faces by the learned potential PET-MAD, with every mass set to 25 u, under restraints that keep the channel whole, its back bonds free of anions, the anions apart and the film unpolarised. Then r²SCAN relaxed it for up to about eight steps at one k-point, with the channel's inner planes held, and lined up the two sides by the potentials at their atoms. The insulator's edges are medians over 6 cells of the glass alone, which PET-MAD quenched and r²SCAN relaxed. They are from PBE0 with 1/ε∞ of exact exchange, in one snapshot of PET-MAD's zero-point and 300 K vibrations. The channel's edges are HSE06's at r²SCAN's lattice, with the valence edge raised as spin–orbit coupling raises r²SCAN's. The code is our DFT code, but for the channel's lattice and spin–orbit shift and the glass's ε∞, which are VASP's.", "check_against_measurements": {"summary": "This method failed its check, against internal photoemission from one group on 12 channels and photoemission from seven groups on silicon. Between channels, a change in the insulator's conduction edge over the channel's valence edge was 0.68 eV off (root mean square), where 0.5 was allowed and predicting no change gives 0.70. A change of insulator was 0.69 eV off for electrons, against 0.64, and 0.87 for holes, against 0.92. Without silica, both were about twice as far off as predicting no change. Against internal photoemission, the conduction edges of insulators other than silica lay 0.5 eV too low on silicon, on average, and 0.5 eV too high on germanium. Barriers for holes were 0.7 eV too high on average, and Al₂O₃'s and HfO₂'s on silicon 0.9 to 2.3 eV too high. Nine of the alloy channels weren't compared, SiGe among them. The channel's gap, which the barrier for electrons subtracts, is unchecked, as are the density, the permittivity and the bonds.", "properties": {}}, "caveats": ["The potential feels no long-range field, and it sets where the ions near the interface end up, and so the interface's dipole. Melting eight pairs again in r²SCAN moved their mean barriers by up to 0.7 eV, and the standard errors leave that out.", "A stack has a gap if r²SCAN gives it over 0.3 eV at its one k-point. The others are averaged in, and the mean is unsound if they are the majority.", "By our own rule, a cell is partly crystallised if its cations' strongest Bragg peak is over half a perfect crystal's. Glassy ones have 0.15 to 0.4 of it, and some lie between.", "The hybrid's gaps of these glasses can miss those of real films by about 2 eV either way. Silica's is 9.9 eV against a measured 8.9 (Afanas'ev and Stesmans, 2000)."], "this_stack": {"electron_barrier_ev": -0.069, "hole_barrier_ev": 4.256, "r2scan_gap_at_one_k_point_ev": 0.321}, "mean_of_all_stacks": {"electron_barrier_ev": 0.064, "hole_barrier_ev": 4.121, "percent_with_a_gap": 60.0}, "partly_crystallised": false, "strongest_bragg_peak_of_the_cations": 0.256, "mean_atom_of_the_channel_faces": {"bonds_to_insulator_anions": 2.062, "bonds_to_insulator_cations": 0.0, "bonds_along_the_face": 0.0, "share_with_under_four_bonds": 0.0}, "largest_force_left_ev_angstrom": 0.127, "quench_ps": 14.1, "structure_from_learned_potential": {"lattice_angstrom": [[10.88, 0.0, 0.0], [0.0, 10.88, 0.0], [0.0, 0.0, 31.461]], "sites_fractional": [["Si", 0.9979, 0.9855, 0.4257], ["Si", 0.2935, 0.2757, 0.4433], ["Si", 0.0047, 0.5093, 0.4354], ["Si", 0.2152, 0.7244, 0.4302], ["Si", 0.5105, 0.9903, 0.4394], ["Si", 0.7805, 0.2766, 0.4289], ["Si", 0.4963, 0.4889, 0.434], ["Si", 0.7874, 0.7798, 0.43], ["Si", 0.1344, 0.372, 0.3965], ["Si", 0.3796, 0.119, 0.396], ["Si", 0.1294, 0.8708, 0.3839], ["Si", 0.3783, 0.6268, 0.3921], ["Si", 0.6269, 0.3752, 0.3888], ["Si", 0.878, 0.1257, 0.3875], ["Si", 0.6317, 0.8796, 0.3904], ["Si", 0.8786, 0.6234, 0.389], ["Si", 0.0092, 0.2532, 0.3479], ["Si", 0.255, 0.0061, 0.3468], ["Si", 0.9981, 0.7482, 0.344], ["Si", 0.2522, 0.4985, 0.3486], ["Si", 0.4986, 0.2456, 0.3481], ["Si", 0.7509, 0.0025, 0.3453], ["Si", 0.5032, 0.7509, 0.3479], ["Si", 0.7489, 0.5023, 0.3459], ["Si", 0.125, 0.125, 0.3026], ["Si", 0.375, 0.375, 0.3026], ["Si", 0.125, 0.625, 0.3026], ["Si", 0.375, 0.875, 0.3026], ["Si", 0.625, 0.125, 0.3026], ["Si", 0.875, 0.375, 0.3026], ["Si", 0.625, 0.625, 0.3026], ["Si", 0.875, 0.875, 0.3026], ["Si", 0.0, 0.0, 0.2594], ["Si", 0.25, 0.25, 0.2594], ["Si", 0.0, 0.5, 0.2594], ["Si", 0.25, 0.75, 0.2594], ["Si", 0.5, 0.0, 0.2594], ["Si", 0.75, 0.25, 0.2594], ["Si", 0.5, 0.5, 0.2594], ["Si", 0.75, 0.75, 0.2594], ["Si", 0.125, 0.375, 0.2161], ["Si", 0.375, 0.125, 0.2161], ["Si", 0.125, 0.875, 0.2161], ["Si", 0.375, 0.625, 0.2161], ["Si", 0.625, 0.375, 0.2161], ["Si", 0.875, 0.125, 0.2161], ["Si", 0.625, 0.875, 0.2161], ["Si", 0.875, 0.625, 0.2161], ["Si", 0.0, 0.25, 0.1729], ["Si", 0.25, 0.0, 0.1729], ["Si", 0.0, 0.75, 0.1729], ["Si", 0.25, 0.5, 0.1729], ["Si", 0.5, 0.25, 0.1729], ["Si", 0.75, 0.0, 0.1729], ["Si", 0.5, 0.75, 0.1729], ["Si", 0.75, 0.5, 0.1729], ["Si", 0.125, 0.125, 0.1297], ["Si", 0.375, 0.375, 0.1297], ["Si", 0.125, 0.625, 0.1297], ["Si", 0.375, 0.875, 0.1297], ["Si", 0.625, 0.125, 0.1297], ["Si", 0.875, 0.375, 0.1297], ["Si", 0.625, 0.625, 0.1297], ["Si", 0.875, 0.875, 0.1297], ["Si", 0.999, 0.0028, 0.0846], ["Si", 0.2486, 0.251, 0.0856], ["Si", 0.9942, 0.5036, 0.0868], ["Si", 0.2474, 0.755, 0.0861], ["Si", 0.4993, 0.0017, 0.0861], ["Si", 0.7465, 0.2543, 0.0864], ["Si", 0.4987, 0.502, 0.0851], ["Si", 0.7478, 0.7515, 0.085], ["Si", 0.1218, 0.3799, 0.0448], ["Si", 0.3756, 0.1282, 0.0421], ["Si", 0.1268, 0.8814, 0.0402], ["Si", 0.3742, 0.631, 0.0432], ["Si", 0.624, 0.3793, 0.0409], ["Si", 0.8727, 0.1328, 0.0429], ["Si", 0.6225, 0.8768, 0.0417], ["Si", 0.8689, 0.625, 0.041], ["Si", 0.976, 0.2843, 0.0011], ["Si", 0.2754, 0.9891, 0.9965], ["Si", 0.0228, 0.7257, 0.0016], ["Si", 0.2297, 0.5211, 0.0028], ["Si", 0.5219, 0.2301, 0.9989], ["Si", 0.7297, 0.0232, 0.0005], ["Si", 0.4754, 0.7742, 0.9982], ["Si", 0.76, 0.4857, 0.9939], ["Zr", 0.5727, 0.7796, 0.802], ["Ga", 0.3859, 0.3094, 0.5361], ["O", 0.7868, 0.9777, 0.9562], ["Ga", 0.581, 0.6059, 0.9182], ["Ga", 0.668, 0.139, 0.5126], ["O", 0.6996, 0.5145, 0.9468], ["O", 0.561, 0.6619, 0.5651], ["O", 0.0668, 0.5455, 0.7407], ["O", 0.5858, 0.0942, 0.4639], ["Zr", 0.6201, 0.2949, 0.8943], ["O", 0.1273, 0.6233, 0.9897], ["O", 0.8783, 0.3564, 0.7909], ["O", 0.6226, 0.1235, 0.9882], ["O", 0.0077, 0.2432, 0.5227], ["O", 0.4356, 0.3465, 0.6867], ["Ga", 0.6529, 0.3321, 0.5756], ["Zr", 0.9073, 0.8098, 0.8207], ["O", 0.7706, 0.4342, 0.6485], ["Zr", 0.9995, 0.2044, 0.8066], ["Zr", 0.2779, 0.3085, 0.8186], ["Zr", 0.1325, 0.0967, 0.5216], ["O", 0.3557, 0.4708, 0.5391], ["O", 0.2465, 0.9681, 0.8648], ["O", 0.958, 0.6326, 0.6497], ["O", 0.2821, 0.4615, 0.9598], ["O", 0.8612, 0.8325, 0.877], ["O", 0.2512, 0.7999, 0.7871], ["O", 0.2889, 0.3507, 0.7518], ["O", 0.4925, 0.4631, 0.8967], ["O", 0.0809, 0.1276, 0.5896], ["Ga", 0.1732, 0.4205, 0.711], ["O", 0.3467, 0.5644, 0.6259], ["O", 0.5633, 0.3459, 0.7594], ["Zr", 0.2874, 0.9743, 0.8038], ["Zr", 0.1696, 0.1013, 0.8965], ["O", 0.7388, 0.8287, 0.7981], ["O", 0.3676, 0.2637, 0.5968], ["Zr", 0.6721, 0.6197, 0.5212], ["Ga", 0.1969, 0.7121, 0.7411], ["O", 0.5491, 0.2499, 0.537], ["Ga", 0.9443, 0.2266, 0.5838], ["O", 0.7383, 0.4603, 0.5419], ["O", 0.5469, 0.6064, 0.7785], ["O", 0.2418, 0.0603, 0.9529], ["Ga", 0.8323, 0.0091, 0.6589], ["O", 0.888, 0.1757, 0.6464], ["O", 0.9597, 0.6371, 0.8164], ["O", 0.213, 0.2539, 0.6857], ["Ga", 0.2449, 0.9573, 0.6768], ["O", 0.7106, 0.7006, 0.6489], ["O", 0.9883, 0.9807, 0.7997], ["Zr", 0.8888, 0.3747, 0.5108], ["O", 0.1145, 0.6173, 0.4315], ["O", 0.4008, 0.3806, 0.4504], ["O", 0.8989, 0.8825, 0.4488], ["O", 0.526, 0.7178, 0.9543], ["Ga", 0.9403, 0.4643, 0.6366], ["O", 0.7695, 0.2248, 0.9131], ["O", 0.7043, 0.1375, 0.7919], ["Ga", 0.4741, 0.1357, 0.6157], ["O", 0.5705, 0.552, 0.4732], ["O", 0.6609, 0.3927, 0.8381], ["O", 0.3886, 0.1624, 0.7899], ["Ga", 0.4002, 0.6039, 0.5682], ["Ga", 0.9516, 0.6496, 0.7105], ["Ga", 0.7032, 0.0858, 0.7325], ["O", 0.8229, 0.7282, 0.5603], ["O", 0.0692, 0.0475, 0.4651], ["O", 0.4884, 0.2785, 0.9498], ["Ga", 0.9866, 0.4911, 0.7927], ["O", 0.5716, 0.8193, 0.731], ["Ga", 0.8503, 0.7377, 0.6177], ["O", 0.0079, 0.0172, 0.9161], ["O", 0.3922, 0.0604, 0.6674], ["O", 0.5368, 0.5837, 0.6898], ["O", 0.668, 0.0151, 0.6675], ["O", 0.0257, 0.3832, 0.6787], ["O", 0.4574, 0.8838, 0.4701], ["O", 0.5365, 0.172, 0.8625], ["Ga", 0.0483, 0.2055, 0.681], ["O", 0.5779, 0.6658, 0.8605], ["O", 0.0153, 0.1719, 0.7402], ["O", 0.2722, 0.2371, 0.4952], ["Ga", 0.0689, 0.9634, 0.605], ["Zr", 0.0278, 0.9827, 0.7374], ["Ga", 0.5265, 0.9377, 0.6876], ["Ga", 0.7385, 0.27, 0.6636], ["O", 0.0303, 0.2327, 0.9566], ["O", 0.8861, 0.3814, 0.44], ["O", 0.9657, 0.7646, 0.9571], ["O", 0.492, 0.0022, 0.5843], ["O", 0.6158, 0.23, 0.6262], ["O", 0.0358, 0.7873, 0.7314], ["Zr", 0.3683, 0.1886, 0.7214], ["Ga", 0.4045, 0.3979, 0.6317], ["O", 0.9813, 0.5186, 0.4879], ["O", 0.077, 0.0254, 0.6716], ["O", 0.3741, 0.8797, 0.9856], ["O", 0.7597, 0.2514, 0.4802], ["O", 0.8013, 0.6304, 0.7323], ["Zr", 0.8694, 0.8711, 0.5196], ["Ga", 0.5431, 0.1032, 0.8096], ["O", 0.7861, 0.2305, 0.561], ["O", 0.5308, 0.0672, 0.7325], ["O", 0.2795, 0.0013, 0.5321], ["O", 0.175, 0.1428, 0.816], ["Ga", 0.6649, 0.6949, 0.7095], ["Ga", 0.6397, 0.5472, 0.6406], ["Ga", 0.3325, 0.8599, 0.5076], ["O", 0.847, 0.987, 0.7186], ["O", 0.2766, 0.2762, 0.8848], ["Ga", 0.9032, 0.8894, 0.9285], ["O", 0.0037, 0.2028, 0.8692], ["O", 0.2877, 0.5692, 0.7142], ["O", 0.104, 0.3727, 0.8092], ["Ga", 0.7136, 0.3156, 0.7833], ["O", 0.7559, 0.9983, 0.5259], ["O", 0.7545, 0.7452, 0.48], ["Ga", 0.5385, 0.5129, 0.8349], ["Ga", 0.9193, 0.1658, 0.9191], ["Zr", 0.4489, 0.4715, 0.7441], ["O", 0.4614, 0.8162, 0.6479], ["O", 0.3907, 0.4575, 0.8134], ["Ga", 0.3773, 0.6769, 0.6704], ["O", 0.4782, 0.9399, 0.8121], ["O", 0.2368, 0.024, 0.7365], ["O", 0.2212, 0.777, 0.4775], ["O", 0.3453, 0.7643, 0.5575], ["O", 0.9659, 0.3966, 0.5856], ["Ga", 0.3629, 0.3705, 0.9234], ["O", 0.269, 0.7934, 0.6952], ["O", 0.9122, 0.897, 0.6251], ["O", 0.2245, 0.9099, 0.6197], ["Ga", 0.3849, 0.8828, 0.5976], ["O", 0.8706, 0.3853, 0.987], ["O", 0.7511, 0.2438, 0.7194], ["O", 0.026, 0.9335, 0.5457], ["O", 0.5524, 0.4503, 0.6049]]}, "structure_after_r2scan": {"lattice_angstrom": [[10.88, 0.0, 0.0], [0.0, 10.88, 0.0], [0.0, 0.0, 31.461]], "sites_fractional": [["Si", 0.9935, 0.9825, 0.4252], ["Si", 0.2899, 0.2735, 0.4413], ["Si", 0.0021, 0.508, 0.4356], ["Si", 0.2108, 0.7237, 0.4299], ["Si", 0.5065, 0.9911, 0.4375], ["Si", 0.7779, 0.2755, 0.4283], ["Si", 0.4906, 0.4875, 0.435], ["Si", 0.7825, 0.7762, 0.4294], ["Si", 0.1316, 0.3715, 0.3971], ["Si", 0.3759, 0.1182, 0.3953], ["Si", 0.1255, 0.869, 0.3838], ["Si", 0.3756, 0.6266, 0.3931], ["Si", 0.6239, 0.3761, 0.3898], ["Si", 0.8761, 0.125, 0.3876], ["Si", 0.6296, 0.8782, 0.3903], ["Si", 0.8768, 0.6222, 0.3893], ["Si", 0.0083, 0.2525, 0.3476], ["Si", 0.2524, 0.0037, 0.3463], ["Si", 0.9955, 0.7466, 0.3437], ["Si", 0.2513, 0.4979, 0.3486], ["Si", 0.4975, 0.2454, 0.3479], ["Si", 0.75, 0.0008, 0.3451], ["Si", 0.5012, 0.7491, 0.3478], ["Si", 0.7477, 0.5011, 0.3459], ["Si", 0.125, 0.125, 0.3026], ["Si", 0.375, 0.375, 0.3026], ["Si", 0.125, 0.625, 0.3026], ["Si", 0.375, 0.875, 0.3026], ["Si", 0.625, 0.125, 0.3026], ["Si", 0.875, 0.375, 0.3026], ["Si", 0.625, 0.625, 0.3026], ["Si", 0.875, 0.875, 0.3026], ["Si", 0.0, 0.0, 0.2594], ["Si", 0.25, 0.25, 0.2594], ["Si", 0.0, 0.5, 0.2594], ["Si", 0.25, 0.75, 0.2594], ["Si", 0.5, 0.0, 0.2594], ["Si", 0.75, 0.25, 0.2594], ["Si", 0.5, 0.5, 0.2594], ["Si", 0.75, 0.75, 0.2594], ["Si", 0.125, 0.375, 0.2161], ["Si", 0.375, 0.125, 0.2161], ["Si", 0.125, 0.875, 0.2161], ["Si", 0.375, 0.625, 0.2161], ["Si", 0.625, 0.375, 0.2161], ["Si", 0.875, 0.125, 0.2161], ["Si", 0.625, 0.875, 0.2161], ["Si", 0.875, 0.625, 0.2161], ["Si", 0.0, 0.25, 0.1729], ["Si", 0.25, 0.0, 0.1729], ["Si", 0.0, 0.75, 0.1729], ["Si", 0.25, 0.5, 0.1729], ["Si", 0.5, 0.25, 0.1729], ["Si", 0.75, 0.0, 0.1729], ["Si", 0.5, 0.75, 0.1729], ["Si", 0.75, 0.5, 0.1729], ["Si", 0.125, 0.125, 0.1297], ["Si", 0.375, 0.375, 0.1297], ["Si", 0.125, 0.625, 0.1297], ["Si", 0.375, 0.875, 0.1297], ["Si", 0.625, 0.125, 0.1297], ["Si", 0.875, 0.375, 0.1297], ["Si", 0.625, 0.625, 0.1297], ["Si", 0.875, 0.875, 0.1297], ["Si", 0.9998, 0.0017, 0.085], ["Si", 0.2495, 0.2501, 0.0855], ["Si", 0.997, 0.4985, 0.0867], ["Si", 0.2483, 0.7535, 0.0859], ["Si", 0.5035, 0.9991, 0.0856], ["Si", 0.7465, 0.2543, 0.0866], ["Si", 0.4992, 0.5014, 0.085], ["Si", 0.749, 0.7499, 0.0849], ["Si", 0.1233, 0.376, 0.0427], ["Si", 0.3768, 0.1254, 0.0427], ["Si", 0.1243, 0.8782, 0.0403], ["Si", 0.3749, 0.6293, 0.0425], ["Si", 0.6236, 0.3777, 0.0404], ["Si", 0.8745, 0.1334, 0.0437], ["Si", 0.6273, 0.8744, 0.0392], ["Si", 0.8682, 0.6177, 0.0425], ["Si", 0.9756, 0.2787, 0.9996], ["Si", 0.2764, 0.9836, 0.9992], ["Si", 0.0179, 0.7203, 0.0038], ["Si", 0.2284, 0.5227, 0.0021], ["Si", 0.5216, 0.2275, 0.9994], ["Si", 0.7342, 0.029, 0.0003], ["Si", 0.4764, 0.7713, 0.9974], ["Si", 0.7625, 0.4806, 0.9939], ["Zr", 0.5639, 0.7744, 0.8005], ["Ga", 0.3801, 0.3093, 0.533], ["O", 0.804, 0.0012, 0.9541], ["Ga", 0.581, 0.6019, 0.9178], ["Ga", 0.6619, 0.1365, 0.5113], ["O", 0.6996, 0.5133, 0.9471], ["O", 0.5633, 0.6448, 0.5745], ["O", 0.0434, 0.5275, 0.7405], ["O", 0.5779, 0.0964, 0.4632], ["Zr", 0.6139, 0.2869, 0.894], ["O", 0.1259, 0.6252, 0.9886], ["O", 0.8625, 0.3471, 0.7907], ["O", 0.6251, 0.125, 0.9863], ["O", 0.0004, 0.2367, 0.5224], ["O", 0.4136, 0.3455, 0.6854], ["Ga", 0.6435, 0.3268, 0.5756], ["Zr", 0.8964, 0.8044, 0.8224], ["O", 0.7523, 0.437, 0.6429], ["Zr", 0.9868, 0.1988, 0.8078], ["Zr", 0.2639, 0.3078, 0.8192], ["Zr", 0.1287, 0.0957, 0.521], ["O", 0.3475, 0.4701, 0.5382], ["O", 0.2422, 0.9822, 0.8644], ["O", 0.9468, 0.6281, 0.6487], ["O", 0.2795, 0.4679, 0.9577], ["O", 0.8471, 0.8247, 0.8789], ["O", 0.2304, 0.805, 0.7875], ["O", 0.2741, 0.3501, 0.7521], ["O", 0.4908, 0.4591, 0.8962], ["O", 0.0719, 0.1236, 0.5894], ["Ga", 0.1541, 0.4151, 0.7116], ["O", 0.3343, 0.5644, 0.6245], ["O", 0.5489, 0.345, 0.7554], ["Zr", 0.2752, 0.9772, 0.8038], ["Zr", 0.1619, 0.1018, 0.9022], ["O", 0.7307, 0.8231, 0.7978], ["O", 0.3529, 0.262, 0.5944], ["Zr", 0.6648, 0.6185, 0.5221], ["Ga", 0.1918, 0.7186, 0.7398], ["O", 0.5417, 0.2477, 0.536], ["Ga", 0.9361, 0.2223, 0.5825], ["O", 0.7295, 0.4593, 0.5408], ["O", 0.5318, 0.6036, 0.7764], ["O", 0.2408, 0.058, 0.9558], ["Ga", 0.8207, 0.0078, 0.6581], ["O", 0.8745, 0.1736, 0.6462], ["O", 0.9462, 0.6324, 0.8153], ["O", 0.1939, 0.2518, 0.6875], ["Ga", 0.234, 0.9598, 0.6755], ["O", 0.7016, 0.7027, 0.648], ["O", 0.9796, 0.97, 0.7991], ["Zr", 0.8833, 0.3728, 0.5105], ["O", 0.1156, 0.6124, 0.4344], ["O", 0.3975, 0.377, 0.4526], ["O", 0.8927, 0.8798, 0.4484], ["O", 0.5239, 0.7168, 0.9524], ["Ga", 0.9235, 0.4617, 0.6342], ["O", 0.7683, 0.226, 0.9094], ["O", 0.686, 0.1305, 0.7889], ["Ga", 0.4597, 0.137, 0.6145], ["O", 0.5575, 0.5527, 0.4764], ["O", 0.6443, 0.3803, 0.835], ["O", 0.3822, 0.1618, 0.7908], ["Ga", 0.3919, 0.6015, 0.5676], ["Ga", 0.9406, 0.6395, 0.7102], ["Ga", 0.6851, 0.0794, 0.7295], ["O", 0.814, 0.726, 0.5602], ["O", 0.0654, 0.0404, 0.466], ["O", 0.4843, 0.2759, 0.95], ["Ga", 0.9692, 0.4829, 0.7933], ["O", 0.5637, 0.8145, 0.7294], ["Ga", 0.8423, 0.7367, 0.6174], ["O", 0.0126, 0.9969, 0.9152], ["O", 0.3748, 0.0646, 0.665], ["O", 0.5203, 0.5854, 0.6858], ["O", 0.6571, 0.0093, 0.6688], ["O", 0.0093, 0.3788, 0.6758], ["O", 0.4542, 0.8857, 0.4693], ["O", 0.5328, 0.1556, 0.8649], ["Ga", 0.0307, 0.2023, 0.6814], ["O", 0.575, 0.6581, 0.8586], ["O", 0.997, 0.1641, 0.74], ["O", 0.2667, 0.2299, 0.4938], ["Ga", 0.0587, 0.9596, 0.604], ["Zr", 0.0145, 0.977, 0.7368], ["Ga", 0.5123, 0.9314, 0.6856], ["Ga", 0.7244, 0.2758, 0.6624], ["O", 0.0224, 0.215, 0.9552], ["O", 0.8825, 0.3806, 0.4407], ["O", 0.943, 0.7534, 0.9613], ["O", 0.4859, 0.0025, 0.5845], ["O", 0.6065, 0.2213, 0.6257], ["O", 0.0298, 0.7781, 0.7276], ["Zr", 0.3541, 0.1858, 0.7216], ["Ga", 0.3864, 0.3949, 0.6303], ["O", 0.9759, 0.5164, 0.4886], ["O", 0.0664, 0.0227, 0.6712], ["O", 0.3743, 0.8765, 0.9851], ["O", 0.7565, 0.2484, 0.4798], ["O", 0.7882, 0.6231, 0.7306], ["Zr", 0.8632, 0.8683, 0.5183], ["Ga", 0.5318, 0.0956, 0.8116], ["O", 0.7771, 0.2277, 0.5606], ["O", 0.5109, 0.0611, 0.7294], ["O", 0.2718, 0.9922, 0.5369], ["O", 0.1638, 0.1464, 0.8098], ["Ga", 0.6526, 0.6867, 0.7071], ["Ga", 0.6163, 0.5639, 0.6292], ["Ga", 0.3278, 0.862, 0.5053], ["O", 0.8371, 0.982, 0.7175], ["O", 0.2707, 0.2767, 0.885], ["Ga", 0.9018, 0.8784, 0.9296], ["O", 0.9915, 0.1814, 0.8694], ["O", 0.2681, 0.5722, 0.7142], ["O", 0.0876, 0.3699, 0.8125], ["Ga", 0.6981, 0.3081, 0.7801], ["O", 0.7494, 0.995, 0.5251], ["O", 0.7486, 0.7389, 0.4797], ["Ga", 0.5279, 0.5065, 0.8346], ["Ga", 0.9037, 0.1392, 0.9212], ["Zr", 0.433, 0.4706, 0.7423], ["O", 0.4497, 0.8174, 0.6447], ["O", 0.3803, 0.4544, 0.8125], ["Ga", 0.3678, 0.6783, 0.6686], ["O", 0.4668, 0.9333, 0.8104], ["O", 0.2272, 0.0254, 0.7353], ["O", 0.2121, 0.7833, 0.4767], ["O", 0.3546, 0.7623, 0.5543], ["O", 0.9557, 0.3927, 0.5838], ["Ga", 0.3603, 0.3695, 0.9239], ["O", 0.2725, 0.8005, 0.6964], ["O", 0.902, 0.8955, 0.6249], ["O", 0.2115, 0.9005, 0.6194], ["Ga", 0.3694, 0.8889, 0.5937], ["O", 0.8728, 0.3811, 0.9844], ["O", 0.7352, 0.2396, 0.7177], ["O", 0.0173, 0.9296, 0.5459], ["O", 0.5357, 0.4353, 0.6047]]}, "definitions": "The barrier for holes is the channel's valence edge less the insulator's, and that for electrons is the insulator's conduction edge less the channel's. By our own rule, the glass's valence edge passes over one filled level for every 20 anions, which in oxides usually puts it 0.2 to 0.7 eV under the highest, and with nitrogen can put it further. Its conduction edge passes over up to as many empty levels that are spread over fewer than ten atoms.", "run_times": ["r²SCAN and HSE06 on the channel's crystal in our DFT code (8 atoms): 26 s on 16 vCPUs (Intel Xeon).", "melt, quench and vibrations of the glass with PET-MAD, 6 runs (114 atoms): 2,698 to 2,878 s each on 4 vCPUs (AMD EPYC).", "r²SCAN relaxation of the glass in our DFT code, 6 runs (114 atoms): 90 to 799 s each on 16 vCPUs (AMD EPYC, Intel Xeon).", "levels of the glass in our DFT code, once with HSE06 and twice with dielectric-dependent PBE0, 6 runs (114 atoms): 331 to 737 s each on 16 vCPUs (AMD EPYC, Intel Xeon).", "melt and quench of the insulator on the channel with PET-MAD, 10 runs (226 atoms): 751 to 1,454 s each on 16 vCPUs (AMD EPYC, Intel Xeon).", "r²SCAN relaxation of the stack in our DFT code, 10 runs (226 atoms): 210 to 406 s each on 16 vCPUs (AMD EPYC, Intel Xeon)."]}